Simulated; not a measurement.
{"fragment": "Al(C2H5)Cp", "formula": "AlC7H10", "abbreviations": {"Cp": "cyclopentadienyl, C5H5"}, "face": "NiAl(110)", "about": "Part of a network of reactions for the thermal atomic layer deposition of NiAl on itself. The slab was cut from the crystal at rev-vdW-DF2's lattice (a = 2.881 Å), and is 6.2 Å thick, with its lowest 50% of atoms held and Al and Ni outermost. In rev-vdW-DF2 it had the lowest surface energy of 8 endings of 5 low-index faces that aren't polar, each in its smallest cell, at chemical potentials midway between those of the film's equilibria with its two neighbouring solids. In rev-vdW-DF2's tests of this slab with Cl, CO and an adatom, a finer k-mesh than the energies' moved an energy of adsorption by up to 0.02 eV (1.2%), a wider cell (where the site was the same) by 0.01 eV (1.1%), and more held layers by 0.04 eV (2.9%), where the percentages are of those energies' mean size.", "method": "Plane-wave PAW DFT. rev-vdW-DF2 made the structures and vibrations, from starts that learned potentials proposed, and r²SCAN+rVV10, optB88-vdW and RPBE are single points on those structures. optB88-vdW is close kin to rev-vdW-DF2, so their agreement shows little, and RPBE has no dispersion, so it binds large fragments too weakly. A star marks what is adsorbed. Each fragment is alone in its cell on a clean face, where a film that grows is crowded and rough. Energies are electronic, with no zero-point energy unless they say so. The slab is Al32Ni32, with its lowest 32 atoms held, in a cell of 0.94 nm² by 25 Å, with a dipole correction. Its k-mesh is 2×2 shifted for structures and 3×3 for energies, which are extrapolated from a Gaussian smearing of 0.2 eV. Each energy had a search for lower electronic states. rev-vdW-DF2's also tested for a magnet, and the other methods have spin only where it found one. Free molecules and solids were relaxed in rev-vdW-DF2 too, in cells and meshes of their own, and each method has one cutoff for them and the slab. Atoms count as bonded within 1.22 times the sum of their covalent radii plus 0.1 Å, and hollows of different stacking aren't told apart. Wavenumbers are with the slab held still, so by the reduced mass the stretch of a bond to one of its atoms is too low, by up to about half where that atom is much the lighter.", "search": "The learned potential PET-MAD relaxed 112 starts, which were made by docking it at random sites. It then tried 96 changes to the lowest. Another learned potential relaxed 144 more starts. DFT relaxed 5 of the proposed structures.", "known_errors": ["Against 9 binding energies of H, O and small molecules on Ru, Rh and Ir, derived from measurements, the mean absolute error was 0.33 eV (29% of the mean size) in rev-vdW-DF2, 0.49 (43%) in r²SCAN+rVV10, 0.33 (29%) in optB88-vdW and 0.29 (25%) in RPBE. In rev-vdW-DF2, all of them were too strong. RPBE's error is mostly that of NH₃ and two alkanes, which it binds too weakly or not at all. In rev-vdW-DF2, 7 differences between them of over 0.2 eV (0.61 on average) were 25% off, and 100% had the right sign. So rev-vdW-DF2 missed our pass mark (0.2 eV and 25%, with differences under 50% off and 85% right in sign). Trends between faces are barely tested. No measured case had a halogen, a precursor or a large ligand, or was on Mo or a compound.", "In all 26 whole reactions that were checked against tabulated enthalpies (of metal halides, carbonyls and RuO₄), all four methods put the way from the gaseous precursor to the film too far uphill, by a mean 1.6 to 1.9 eV a molecule (47% to 57% of the mean size). Their spread doesn't show this error, and how it's shared among the steps is unknown.", "A random 75 early fragments were searched again, about three times as hard and from another seed. In rev-vdW-DF2 that found a state over 0.1 eV lower (3% of a mean formation energy) in 6 of them, by at most 0.8 eV. The larger ones among them had had about 50 to 65 starts on PET-MAD, where later ones have 112."], "formation_energy_eV": {"reaction": "Al(solid) + 7 CH4(g) → Al(C2H5)(Cp)* + 9 H2(g)", "rev-vdW-DF2": 5.92, "r²SCAN+rVV10": 6.68, "optB88-vdW": 5.72, "RPBE": 7.92, "range": "2.20 eV, 34% of their mean size (0.96 eV without RPBE)", "signs": "agree"}, "in_rev-vdW-DF2": {"bonded": "Al to 2 Al and 2 Ni", "bonds_to_the_slab_Å": {"Al1–Ni(s)": [2.43, 2.54], "Al1–Al(s)": [2.82, 2.96]}, "own_bonds_Å": {"Al1–C2": 2.01, "C2–C5": 1.53, "C9–C11": 1.4, "Al1–C13": 2.13, "C11–C13": 1.44, "C13–C15": 1.45, "C9–C17": 1.42, "C15–C17": 1.4}, "bader_charge_e": 0.43, "bader_charges_e": {"Al1": 1.81, "C2": -0.65, "C5": 0.03, "C9": -0.08, "C11": -0.12, "C13": -0.46, "C15": -0.12, "C17": -0.07}, "work_function_eV": {"clean": 4.89, "with_it": 4.4}, "d_band_centre_of_the_bonded_atoms_when_clean_eV": -1.53, "largest_move_of_a_slab_atom_Å": 0.12, "wavenumbers_cm-1": "43 46 52 71 85 93 106 124 127 166 170 228 267 364 538 582 595 603 716 742 752 813 818 840 869 884 929 974 980 992 1042 1051 1107 1154 1202 1231 1316 1356 1358 1384 1401 1426 1437 1445 2888 2903 2923 2954 2969 3056 3063 3109 3117 3128", "poses_and_their_eV_above_it_on_the_structures_mesh": [["Al to 2 Al and 2 Ni", 0.0], ["Al to 2 Al and 2 Ni", 0.03]], "structure_Å": "Al1 0.00 0.00 1.95; C2 1.48 -0.72 3.11; H3 2.04 -1.52 2.60; H4 0.96 -1.22 3.95; C5 2.46 0.34 3.64; H6 1.95 1.16 4.16; H7 3.19 -0.09 4.34; H8 3.04 0.79 2.82; C9 -3.42 1.05 2.68; H10 -4.35 1.47 2.29; C11 -2.23 1.76 2.87; H12 -2.08 2.83 2.72; C13 -1.26 0.86 3.44; H14 -0.43 1.20 4.07; C15 -1.92 -0.41 3.60; H16 -1.49 -1.30 4.06; C17 -3.22 -0.29 3.11; H18 -3.97 -1.08 3.08; Al(s) -1.77 1.40 0.04; Al(s) 1.67 -1.04 -0.08; Ni(s) 0.72 1.29 -0.12; Ni(s) -0.86 -0.94 -0.13"}, "run_times": ["a search for a fragment's poses with the learned potential PET-MAD (82 atoms): 940 s on 16 vCPUs (AMD EPYC).", "relaxations with a learned potential, and not DFT (82 atoms): 38 s on one shared H100.", "rev-vdW-DF2 relaxation of a slab, 6 runs (64 to 82 atoms): 23 to 274 s each on 16 vCPUs (AMD EPYC, Intel Xeon).", "rev-vdW-DF2 single point on a slab, with a search for lower electronic states, 3 runs (64 to 82 atoms): 12 to 235 s each on 16 vCPUs (AMD EPYC).", "r²SCAN+rVV10 single point on a slab, with a search for lower electronic states, 2 runs (64 to 82 atoms): 68 to 137 s each on 16 vCPUs (AMD EPYC).", "optB88-vdW single point on a slab, with a search for lower electronic states, 2 runs (64 to 82 atoms): 25 to 43 s each on 16 vCPUs (AMD EPYC).", "RPBE single point on a slab, with a search for lower electronic states, 2 runs (64 to 82 atoms): 17 to 34 s each on 16 vCPUs (AMD EPYC).", "rev-vdW-DF2 force constants of an adsorbate by finite differences in the DFT code, 3 runs (82 atoms): 347 to 440 s each on 16 vCPUs (AMD EPYC)."]}